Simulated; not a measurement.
{"material": "amorphous SiO₂/largely crystalline HfO₂ with an oxide layer of W, at 3.6×10¹⁴ cations/cm²", "family": "thinner and thicker dipole layers between amorphous silica and largely crystalline hafnia", "design": {"dopant": "W", "codopant": null, "share": 50, "cations": 4}, "added_cations_1e14_per_cm2": {"W": 3.63}, "method": "Learned potentials made this structure. NEP89 quenched the two films, and PET-MAD relaxed them, and then, with every mass set to 25 u, melted the middle of the stack at 5000 K, held it at 3200 K for 4.5 ps, cooled it to 1400 K in 9 ps and then to 100 K, and relaxed it. r²SCAN at 500 eV (PAW, Γ point, dipole correction) then relaxed it for up to 12 steps, towards 0.12 eV/Å. Atoms tagged 0 stayed where the potentials put them, and those tagged 2 moved as one body. The undoped stacks' and crystalline oxides' values were calculated beforehand in the DFT code, with the same PAW files. A threshold shift is the vacuum step of a blank, which is the same stack with a layer of HfO₂, less this stack's. The blank's layer has as many cations as this one. What HSE06 adds to the blank is taken from a blank with eight. No cell was tested for whether bonds still join the silica to the hafnia.", "check_against_measurements": "At this dose the method failed its check. With La, Al and Y, mean shifts from the blank were 0.165 V off, where predicting no shift gives 0.166, though the three came out in the measured order. From the stack with no layer, which wasn't the check's zero, they were 0.05 V off. The measured values were interpolated or scaled from other doses, and the other elements and quantities are unchecked at this one. No measured shift was compared for W.", "limits": "There is no silicon channel, gate metal or fixed charge, and the layer was put at the interface by hand. The potentials have no explicit long-range electrostatics. PET-MAD's energies favour large dipoles more than r²SCAN's do, so it probably exaggerates differences between layers. The slab's free faces can set its gap. The melt's height is fixed by an assumed volume for each oxide, which the added thickness mostly repeats.", "note": "This is one small glass. Its step scatters from glass to glass by 0.6 to 1.2 V, depending on the layer, so only the mean of many is a prediction. A state's shares are as the DFT code divides it among the atoms, and another division would give other shares.", "zero_of_the_shifts": "The blank only adds HfO₂ to HfO₂, which should shift nothing, yet its vacuum step lies 0.21 ± 0.05 V from that of the stack with no layer, for an unknown cause. So the zero of these shifts is unsure by about that much, and those from the blank were mostly more negative than the measured ones. This layer's mean shift is negative from the blank and positive from the stack with no layer, so the calculation doesn't show which way it moves a threshold.", "threshold_shift_of_all_cells_V": {"mean": -0.189, "standard_error": 0.075, "cells": 126, "mean_from_the_stack_with_no_layer": 0.023}, "r2SCAN": {"vacuum_step_hafnia_less_silica_eV": -1.259, "slab_gap_eV": 2.814, "highest_filled_state_shares": {"O": 0.93, "Si": 0.0, "Hf": 0.07, "W": 0.0}, "lowest_empty_state_shares": {"O": 0.39, "Si": 0.03, "Hf": 0.0, "W": 0.58}, "threshold_shift_V": 0.342, "largest_force_left_eV_per_angstrom": 0.104, "dopants": {"W": {"effective_coordination_number": 4.09, "oxygen_bond_angstrom": 1.805, "share_of_its_oxygens_on_Si": 0.18, "share_of_its_oxygens_on_Hf": 0.53}}, "Si_O_Si_bridges": 46, "oxygens_on_one_Si": 4, "O_O_bonds": 0}, "structure_from_the_learned_potentials": {"cell_angstrom": [10.5, 10.5, 29.0], "elements": "O Si O O O O O O Si Si O O O Si O O O Si O O Si O O O Si Si O Si Si Si Si O O O O O O Si Si O Si O Si O O O O O Si Si O O O Si O O O Si O O Si O Si O O Si Si O O O O O Hf O O O Hf O O O O O O O O O Hf O Hf O O O O O O O Hf O O O O O Hf O Hf O O O Hf O Hf Hf Hf O O O Hf O Hf Hf O O O Hf Hf O Hf O Hf O O Hf O O O Hf O Hf Hf Hf O Hf O O O O O O W O O O O W W O O O O W", "tags": "1100001100011111010100011011000110001000100101011100010010010101011010002121112222112222121221221112211112122222121211112112212221221111121221111111111111111111", "positions_angstrom": [[1.394, 5.292, 10.715], [0.724, 1.239, 9.433], [7.84, 9.416, 5.863], [8.157, 5.403, 7.652], [1.144, 0.239, 6.11], [3.814, 4.537, 5.85], [6.826, 8.687, 10.415], [6.887, 0.868, 9.846], [5.002, 1.686, 6.385], [2.759, 5.348, 6.813], [5.724, 2.92, 5.64], [4.904, 1.38, 12.391], [4.68, 10.121, 10.356], [4.566, 10.332, 11.97], [4.678, 5.321, 17.552], [6.207, 6.779, 12.285], [7.448, 3.324, 9.161], [0.269, 4.086, 10.883], [1.737, 1.59, 8.232], [3.04, 10.034, 12.479], [8.158, 5.497, 6.025], [0.932, 2.723, 5.912], [3.029, 6.828, 6.232], [9.423, 4.701, 10.137], [9.783, 8.332, 11.928], [9.995, 9.21, 8.915], [9.735, 8.52, 10.329], [1.803, 2.724, 12.905], [6.322, 9.556, 6.429], [4.019, 7.942, 6.847], [8.679, 4.283, 8.703], [5.234, 5.648, 10.21], [2.198, 7.909, 10.931], [1.177, 5.092, 6.712], [6.14, 9.698, 8.047], [0.122, 8.522, 5.867], [1.088, 1.291, 12.751], [4.744, 5.787, 8.709], [5.435, 4.437, 6.094], [9.903, 0.354, 8.965], [5.137, 5.658, 11.834], [5.652, 0.36, 5.769], [0.051, 3.935, 6.49], [5.345, 4.136, 12.391], [9.838, 3.474, 7.884], [5.083, 2.814, 10.214], [8.956, 8.503, 7.903], [1.541, 0.245, 10.422], [1.518, 10.45, 11.999], [6.25, 2.25, 9.262], [4.578, 7.365, 8.284], [5.369, 8.294, 6.015], [9.338, 4.465, 5.536], [6.75, 8.292, 12.003], [8.583, 6.984, 5.625], [2.973, 9.179, 6.756], [0.419, 2.619, 10.217], [1.333, 9.26, 6.714], [5.412, 1.902, 7.931], [2.971, 3.029, 11.783], [9.041, 8.372, 6.281], [5.67, 9.342, 12.664], [1.845, 1.586, 6.612], [8.283, 8.395, 12.54], [5.596, 4.886, 7.656], [4.582, 2.837, 11.733], [6.141, 9.931, 9.628], [3.397, 1.702, 6.203], [0.367, 9.419, 12.457], [3.217, 5.222, 8.396], [0.969, 8.95, 8.27], [6.674, 5.241, 5.395], [6.458, 7.813, 23.178], [9.394, 4.417, 17.916], [10.414, 6.075, 23.552], [4.246, 7.971, 17.767], [3.712, 1.43, 15.495], [6.911, 3.889, 18.573], [2.356, 9.571, 23.599], [5.161, 9.562, 23.548], [2.674, 4.316, 21.775], [10.455, 4.327, 21.588], [1.323, 9.343, 19.38], [1.333, 2.469, 19.905], [2.357, 6.065, 23.593], [7.93, 0.817, 21.787], [6.456, 0.814, 23.175], [7.602, 9.567, 23.605], [0.349, 4.375, 19.42], [10.461, 0.818, 21.592], [2.595, 2.591, 14.301], [10.406, 2.578, 23.542], [2.68, 0.816, 21.784], [1.724, 0.816, 17.897], [5.211, 7.808, 21.59], [7.933, 7.821, 21.794], [2.849, 9.492, 18.048], [4.311, 2.618, 19.728], [4.258, 0.451, 17.722], [5.204, 4.313, 21.582], [2.35, 2.57, 23.594], [1.632, 4.056, 17.939], [5.349, 0.662, 19.407], [9.301, 9.596, 19.956], [2.687, 2.534, 18.338], [10.463, 7.832, 21.599], [0.045, 9.077, 15.089], [7.927, 4.322, 21.782], [3.795, 6.065, 22.065], [7.598, 2.567, 23.593], [9.045, 6.071, 22.078], [1.207, 4.319, 23.172], [8.075, 9.594, 18.245], [5.21, 0.809, 21.587], [9.432, 0.7, 17.946], [5.16, 6.058, 23.544], [0.12, 7.687, 19.533], [9.296, 2.506, 19.876], [5.357, 7.815, 19.508], [8.092, 5.992, 18.235], [5.155, 2.566, 23.541], [7.736, 9.907, 16.17], [6.949, 1.086, 18.356], [1.212, 7.821, 23.182], [1.207, 0.82, 23.176], [6.56, 9.498, 19.669], [3.796, 9.566, 22.07], [7.602, 6.064, 23.603], [9.04, 2.571, 22.068], [9.259, 6.031, 19.983], [10.412, 9.579, 23.563], [3.791, 2.567, 22.064], [6.677, 7.848, 17.77], [4.758, 7.026, 15.137], [3.975, 9.545, 19.877], [8.344, 2.589, 18.071], [4.095, 6.155, 20.01], [6.452, 4.315, 23.17], [0.24, 0.74, 19.462], [9.049, 9.571, 22.082], [2.681, 7.818, 21.787], [5.257, 4.588, 19.44], [6.6, 6.157, 19.628], [1.267, 6.156, 19.512], [1.723, 7.965, 16.893], [7.052, 5.831, 16.404], [5.585, 1.097, 14.997], [2.742, 10.022, 15.549], [7.396, 0.869, 15.19], [3.604, 6.017, 12.268], [8.12, 2.302, 15.994], [3.833, 2.824, 16.72], [0.594, 3.798, 12.506], [1.856, 6.623, 11.957], [5.455, 6.688, 16.671], [10.481, 6.895, 12.27], [9.221, 7.768, 18.031], [8.101, 0.711, 13.646], [1.986, 7.371, 13.835], [1.653, 8.558, 15.215]]}, "structure_after_r2SCAN": {"cell_angstrom": [10.5, 10.5, 29.0], "elements": "O Si O O O O O O Si Si O O O Si O O O Si O O Si O O O Si Si O Si Si Si Si O O O O O O Si Si O Si O Si O O O O O Si Si O O O Si O O O Si O O Si O Si O O Si Si O O O O O Hf O O O Hf O O O O O O O O O Hf O Hf O O O O O O O Hf O O O O O Hf O Hf O O O Hf O Hf Hf Hf O O O Hf O Hf Hf O O O Hf Hf O Hf O Hf O O Hf O O O Hf O Hf Hf Hf O Hf O O O O O O W O O O O W W O O O O W", "tags": "1100001100011111010100011011000110001000100101011100010010010101011010002121112222112222121221221112211112122222121211112112212221221111121221111111111111111111", "positions_angstrom": [[1.372, 5.341, 10.734], [0.713, 1.262, 9.432], [7.84, 9.416, 5.863], [8.157, 5.403, 7.652], [1.144, 0.239, 6.11], [3.814, 4.537, 5.85], [6.768, 8.686, 10.414], [6.85, 0.874, 9.863], [5.002, 1.686, 6.385], [2.759, 5.348, 6.813], [5.724, 2.92, 5.64], [4.882, 1.4, 12.354], [4.632, 10.13, 10.343], [4.519, 10.358, 11.96], [4.289, 5.649, 17.585], [6.154, 6.806, 12.309], [7.448, 3.324, 9.161], [0.259, 4.125, 10.871], [1.737, 1.59, 8.232], [2.997, 10.069, 12.481], [8.158, 5.497, 6.025], [0.932, 2.723, 5.912], [3.029, 6.828, 6.232], [9.413, 4.726, 10.123], [9.732, 8.367, 11.925], [9.995, 9.21, 8.915], [9.7, 8.534, 10.324], [1.734, 2.777, 12.919], [6.322, 9.556, 6.429], [4.019, 7.942, 6.847], [8.679, 4.283, 8.703], [5.188, 5.675, 10.227], [2.144, 7.94, 10.988], [1.177, 5.092, 6.712], [6.14, 9.698, 8.047], [0.122, 8.522, 5.867], [1.047, 1.331, 12.759], [4.744, 5.787, 8.709], [5.435, 4.437, 6.094], [9.903, 0.354, 8.965], [5.078, 5.687, 11.852], [5.652, 0.36, 5.769], [0.051, 3.935, 6.49], [5.293, 4.163, 12.399], [9.838, 3.474, 7.884], [5.06, 2.85, 10.209], [8.956, 8.503, 7.903], [1.526, 0.28, 10.43], [1.481, 10.493, 12.005], [6.233, 2.263, 9.272], [4.578, 7.365, 8.284], [5.369, 8.294, 6.015], [9.338, 4.465, 5.536], [6.697, 8.317, 12.007], [8.583, 6.984, 5.625], [2.973, 9.179, 6.756], [0.43, 2.66, 10.197], [1.333, 9.26, 6.714], [5.412, 1.902, 7.931], [2.932, 3.043, 11.818], [9.041, 8.372, 6.281], [5.62, 9.37, 12.659], [1.845, 1.586, 6.612], [8.231, 8.45, 12.535], [5.596, 4.886, 7.656], [4.544, 2.86, 11.73], [6.1, 9.941, 9.629], [3.397, 1.702, 6.203], [0.31, 9.471, 12.432], [3.217, 5.222, 8.396], [0.969, 8.95, 8.27], [6.674, 5.241, 5.395], [6.05, 8.162, 23.225], [9.003, 4.768, 17.953], [10.006, 6.424, 23.598], [3.863, 8.281, 17.833], [3.463, 1.617, 15.675], [6.531, 4.279, 18.596], [1.948, 9.92, 23.645], [4.752, 9.911, 23.594], [2.266, 4.664, 21.821], [10.047, 4.676, 21.635], [0.909, 9.681, 19.392], [0.929, 2.828, 19.938], [1.948, 6.414, 23.639], [7.522, 1.166, 21.834], [6.048, 1.163, 23.221], [7.194, 9.916, 23.651], [-0.066, 4.733, 19.471], [10.053, 1.167, 21.638], [2.419, 2.724, 14.364], [9.998, 2.927, 23.589], [2.272, 1.165, 21.83], [1.384, 1.157, 17.933], [4.803, 8.157, 21.636], [7.525, 8.17, 21.84], [2.448, 9.785, 18.074], [3.906, 2.962, 19.754], [3.926, 0.673, 17.706], [4.796, 4.662, 21.628], [1.942, 2.919, 23.64], [1.222, 4.441, 17.97], [4.937, 1.002, 19.444], [8.904, 9.948, 20.005], [2.269, 2.924, 18.361], [10.055, 8.181, 21.645], [-0.139, 9.141, 14.988], [7.519, 4.671, 21.828], [3.386, 6.414, 22.112], [7.189, 2.916, 23.64], [8.637, 6.42, 22.124], [0.798, 4.668, 23.218], [7.68, 9.935, 18.311], [4.801, 1.158, 21.633], [9.05, 1.056, 18.009], [4.751, 6.407, 23.59], [-0.291, 8.032, 19.589], [8.888, 2.864, 19.92], [4.964, 8.158, 19.569], [7.686, 6.33, 18.275], [4.747, 2.915, 23.587], [7.422, 10.235, 16.235], [6.536, 1.471, 18.422], [0.804, 8.17, 23.228], [0.799, 1.168, 23.223], [6.154, 9.859, 19.716], [3.388, 9.915, 22.117], [7.194, 6.413, 23.649], [8.632, 2.92, 22.115], [8.85, 6.374, 20.019], [10.004, 9.928, 23.609], [3.383, 2.916, 22.11], [6.273, 8.198, 17.824], [4.334, 7.442, 15.207], [3.56, 9.891, 19.909], [7.947, 2.948, 18.116], [3.703, 6.497, 20.051], [6.044, 4.664, 23.216], [-0.141, 1.087, 19.508], [8.641, 9.92, 22.129], [2.273, 8.167, 21.833], [4.861, 4.937, 19.479], [6.199, 6.507, 19.679], [0.859, 6.505, 19.594], [1.402, 8.178, 16.953], [6.649, 6.222, 16.423], [5.312, 1.406, 15.044], [2.442, 10.197, 15.574], [7.125, 1.19, 15.232], [3.555, 6.054, 12.312], [7.824, 2.633, 16.037], [3.522, 3.094, 16.82], [0.527, 3.838, 12.494], [1.795, 6.663, 12.022], [5.048, 7.044, 16.724], [10.407, 6.926, 12.266], [8.814, 8.121, 18.087], [7.848, 0.993, 13.701], [1.852, 7.443, 13.866], [1.465, 8.662, 15.234]]}, "run_times": ["melt and quench of 2 cells with the learned potential PET-MAD, 64 runs (160 atoms): 2,167 to 4,503 s each on 4 vCPUs (AMD EPYC, Intel Xeon).", "r²SCAN relaxation, 128 runs (160 atoms): 120 to 863 s each on 16 vCPUs (AMD EPYC, Intel Xeon).", "HSE06 single point, 4 runs (160 atoms): 440 to 1,287 s each on 16 vCPUs (AMD EPYC, Intel Xeon)."]}